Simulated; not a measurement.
{"formula": "Sr2PtO3", "space_group": "Immm", "property": "band gap", "method": {"name": "HSE06, without phonons or spin–orbit coupling, but for the values that name the coupling", "program": "dft", "known_error": "We have no test on such crystals, and in our tests on nine compounds of Pd, Pt or Ir without moments, none an oxide, fluoride or chloride, HSE06 missed the measured gap by 0.3 eV on average, either way."}, "notes": ["The change that spin–orbit coupling makes to the gap is from HSE06 made self-consistent with it.", "Coordinates of k are in the reciprocal axes of the conventional cell."], "structure": {"cell": {"a": 3.579, "b": 4.001, "c": 12.78}, "sites": [["Sr", "4i", 0, 0, 0.3532], ["Pt", "2a", 0, 0, 0], ["O", "2d", 0.5, 0, 0.5], ["O", "4i", 0, 0, 0.1611]], "relaxed_in": "r²SCAN", "starting_structure": "a calculated one, made by putting other elements into a structure from the Materials Project or the Crystallography Open Database and relaxing it with the learned potential PET-OMat"}, "values": {"band_gap_eV": 2.06, "gap_type": "indirect", "valence_top_at": "zone-boundary point k = (0, 0.5, 0.5)", "conduction_bottom_at": "zone-boundary point k = (0, 0, 1)", "least_direct_gap_eV": 2.55, "least_direct_gap_at": "zone-boundary point k = (0, 0, 1)", "band_gap_with_spin_orbit_eV": 1.99, "least_direct_gap_with_spin_orbit_eV": 2.26}, "ground_state": {"method": "r²SCAN", "program": "dft", "energy_above_hull_meV_per_atom": 22, "band_gap_eV": 0.72, "band_gap_with_spin_orbit_eV": 0.65, "magnetic_order": "none"}, "notes_on_the_results": {"notes": ["The remaining notes are on the crystal's structure and ground state.", "The crystal's relaxation began in space group Imm2 with 6 atoms in the primitive cell, and ended within 0.03 Å of the higher symmetry of space group Immm."]}, "run_times": {"this_property": ["HSE06 single point with band energies, 2 runs (6 atoms): 8 s (48 k-points, bands at 2 k-points) and 31 s (243 k-points, bands at 6 k-points) on 16 vCPUs (AMD EPYC).", "HSE06+SOC single point with band energies (6 atoms, 48 k-points, bands at 2 k-points): 1.8 min on 16 vCPUs (AMD EPYC).", "Together these used 39 vCPU-minutes."]}}